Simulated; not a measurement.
{"material": "amorphous SiO₂/largely crystalline HfO₂ with an oxide layer of 75% Zr and 25% Na", "family": "dipole layers between amorphous silica and largely crystalline hafnia", "design": {"dopant": "Zr", "codopant": "Na", "share": 25}, "added_cations_1e14_per_cm2": {"Na": 1.81, "Zr": 5.44}, "method": "Learned potentials made this structure. NEP89 quenched the two films, and PET-MAD relaxed them, and then, with every mass set to 25 u, melted the middle of the stack at 5000 K, held it at 3200 K for 4.5 ps, cooled it to 1400 K in 9 ps and then to 100 K, and relaxed it. r²SCAN at 500 eV (PAW, Γ point, dipole correction) then relaxed it for up to 12 steps, towards 0.12 eV/Å. Atoms tagged 0 stayed where the potentials put them, and those tagged 2 moved as one body. The undoped stacks' and crystalline oxides' values were calculated beforehand in the DFT code, with the same PAW files. A threshold shift is the vacuum step of a blank, which is the same stack with a layer of HfO₂, less this stack's.", "check_against_measurements": "This method missed its check: for six elements, differences between mean shifts were 0.32 V off, where 0.25 was allowed and predicting no change gives 0.44. That supports a large change's direction, and not its size. The other quantities are unchecked. No measured shift was compared for Na. No measured shift was compared for Zr.", "limits": "There is no silicon channel, gate metal or fixed charge, and the layer was put at the interface by hand. The potentials have no explicit long-range electrostatics. PET-MAD's energies favour large dipoles more than r²SCAN's do, so it probably exaggerates differences between layers. The slab's free faces can set its gap. The melt's height is fixed by an assumed volume for each oxide, which the added thickness mostly repeats.", "note": "This is one small glass. Its step scatters from glass to glass by 0.6 to 1.2 V, depending on the layer, so only the mean of many is a prediction. A state's shares are as the DFT code divides it among the atoms, and another division would give other shares.", "zero_of_the_shifts": "The blank only adds HfO₂ to HfO₂, which should shift nothing, yet its vacuum step lies 0.26 ± 0.05 V from that of the stack with no layer, for an unknown cause. So the zero of these shifts is unsure by about that much, and those from the blank were mostly more negative than the measured ones.", "threshold_shift_of_all_cells_V": {"mean": -0.462, "standard_error": 0.076, "cells": 128, "mean_from_the_stack_with_no_layer": -0.198}, "r2SCAN": {"vacuum_step_hafnia_less_silica_eV": -0.325, "slab_gap_eV": 3.992, "highest_filled_state_shares": {"Si": 0.0, "O": 0.96, "Hf": 0.04, "Na": 0.0, "Zr": 0.0}, "lowest_empty_state_shares": {"Si": 0.02, "O": 0.37, "Hf": 0.05, "Na": 0.01, "Zr": 0.56}, "threshold_shift_V": -1.527, "largest_force_left_eV_per_angstrom": 0.042, "dopants": {"Na": {"effective_coordination_number": 4.24, "oxygen_bond_angstrom": 2.377, "share_of_its_oxygens_on_Si": 0.44, "share_of_its_oxygens_on_Hf": 0.56}, "Zr": {"effective_coordination_number": 4.79, "oxygen_bond_angstrom": 2.051, "share_of_its_oxygens_on_Si": 0.36, "share_of_its_oxygens_on_Hf": 0.6}}, "Si_O_Si_bridges": 43, "oxygens_on_one_Si": 10, "O_O_bonds": 0}, "structure_from_the_learned_potentials": {"cell_angstrom": [10.5, 10.5, 29.0], "elements": "Si Si Si O O O O O Si O O O O O O O O O Si O Si O O O Si O O O O O Si O Si O O Si Si O Si Si Si O O O Si O O O Si O O Si O Si Si O O O O O O O O Si O O O Si Si O Si Si Hf O O Hf Hf O Hf O O O O O O Hf O Hf O Hf Hf O O Hf Hf O O O O Hf O O Hf O O O O Hf Hf Hf O Hf O O O O O Hf O O O O O Hf O Hf Hf O Hf O O O Hf O Hf O O O O O Hf O O O O Na Zr Zr O O Na O O O Zr Zr O O O O O Zr Zr O O", "tags": "101000110010010110110100101010110101100011110110011011010001100101011000122122212221121222221212122211121121112211112121112121221111222221211121111111111111111111111", "positions_angstrom": [[5.38, 9.573, 10.757], [5.356, 6.507, 6.04], [5.567, 1.54, 9.328], [4.18, 5.397, 5.879], [1.628, 4.806, 5.808], [1.114, 8.47, 7.974], [4.599, 2.052, 10.537], [5.025, 4.03, 12.273], [8.049, 5.33, 6.252], [6.78, 2.412, 8.705], [10.214, 2.917, 16.202], [6.089, 2.103, 6.188], [2.906, 4.525, 8.103], [0.061, 4.923, 14.686], [0.042, 10.028, 6.175], [8.248, 3.098, 11.546], [7.076, 5.465, 11.454], [6.75, 5.894, 5.447], [3.152, 5.543, 9.368], [6.098, 9.52, 12.205], [1.043, 8.726, 6.382], [5.479, 8.159, 9.963], [2.514, 9.02, 5.823], [9.442, 9.755, 8.508], [0.548, 1.822, 9.701], [4.476, 9.098, 7.726], [2.049, 7.674, 12.601], [7.927, 3.803, 6.76], [1.227, 10.146, 12.844], [8.487, 1.21, 6.957], [8.443, 4.643, 11.126], [2.015, 1.313, 10.161], [0.017, 8.71, 9.132], [9.902, 5.189, 11.786], [3.513, 2.834, 6.166], [0.915, 8.704, 12.135], [9.089, 1.764, 11.992], [0.571, 7.324, 5.722], [4.574, 1.642, 6.539], [4.758, 7.742, 8.56], [3.344, 1.13, 11.034], [9.86, 1.182, 10.647], [6.228, 0.148, 9.86], [3.127, 1.436, 12.639], [0.358, 5.767, 6.16], [0.492, 3.396, 10.07], [0.726, 9.092, 10.524], [5.62, 6.753, 7.623], [9.351, 6.058, 8.686], [1.898, 5.484, 10.416], [8.766, 4.852, 9.566], [4.083, 9.208, 6.145], [4.597, 5.308, 10.117], [0.893, 4.482, 11.238], [9.804, 0.37, 7.379], [9.612, 7.406, 9.523], [4.896, 7.964, 5.421], [0.142, 5.61, 7.781], [4.504, 1.344, 8.144], [8.05, 0.596, 12.427], [4.9, 6.656, 12.428], [0.369, 1.413, 8.084], [4.37, 0.25, 5.722], [5.4, 5.419, 11.553], [9.456, 5.36, 5.425], [4.537, 7.815, 18.958], [3.315, 7.041, 8.726], [2.481, 0.238, 13.692], [6.719, 0.142, 13.296], [8.207, 6.273, 7.572], [3.06, 4.377, 6.48], [7.349, 2.369, 7.169], [6.247, 5.906, 15.995], [9.98, 5.139, 23.523], [6.484, 7.946, 23.578], [8.211, 0.182, 19.244], [1.234, 9.097, 23.147], [9.982, 10.389, 23.524], [8.231, 3.846, 23.152], [7.914, 10.186, 17.33], [1.232, 7.627, 21.757], [1.231, 5.102, 21.565], [2.981, 5.139, 23.518], [2.937, 6.628, 15.199], [8.176, 6.001, 14.985], [2.982, 1.263, 22.048], [2.667, 9.246, 16.501], [8.234, 9.096, 23.152], [6.479, 2.696, 23.579], [6.481, 1.26, 22.054], [1.232, 3.847, 23.147], [8.23, 2.375, 21.765], [0.144, 3.913, 19.014], [2.983, 6.513, 22.049], [8.274, 7.426, 19.025], [4.741, 10.352, 21.566], [0.193, 7.666, 15.408], [2.983, 7.949, 23.574], [4.738, 5.103, 21.567], [4.733, 3.847, 23.149], [1.346, 7.851, 18.617], [2.925, 5.945, 19.966], [0.961, 9.69, 19.422], [8.233, 7.626, 21.763], [9.561, 6.163, 17.691], [7.35, 4.251, 16.96], [8.231, 5.1, 21.568], [1.784, 7.497, 16.596], [6.509, 9.178, 16.421], [3.317, 4.058, 16.712], [4.735, 7.627, 21.76], [9.98, 1.261, 22.051], [6.933, 9.029, 19.516], [1.905, 5.457, 17.376], [9.531, 9.033, 19.322], [6.725, 6.418, 19.938], [8.232, 10.35, 21.569], [6.352, 2.617, 18.1], [6.482, 5.137, 23.526], [0.925, 0.303, 17.772], [5.811, 1.432, 13.606], [7.145, 7.386, 17.253], [1.231, 10.352, 21.565], [0.08, 2.191, 18.094], [9.985, 7.948, 23.575], [4.988, 9.605, 19.431], [4.736, 9.097, 23.149], [1.23, 2.376, 21.758], [1.017, 5.723, 19.237], [4.738, 5.431, 17.384], [6.352, 1.11, 19.686], [9.832, 6.47, 20.047], [6.484, 6.51, 22.052], [4.733, 2.377, 21.759], [9.982, 6.512, 22.05], [6.483, 10.387, 23.528], [2.984, 10.389, 23.517], [5.335, 4.382, 15.034], [2.98, 2.699, 23.573], [7.07, 9.855, 14.629], [4.866, 5.838, 19.372], [3.03, 0.016, 19.261], [9.983, 2.698, 23.576], [10.126, 0.991, 19.882], [5.806, 3.924, 19.316], [8.424, 9.202, 11.123], [9.842, 6.686, 14.016], [2.993, 0.58, 17.19], [4.619, 2.386, 17.004], [3.64, 9.662, 13.916], [8.436, 4.055, 19.757], [9.937, 8.132, 12.565], [10.048, 2.104, 13.218], [2.132, 2.585, 17.533], [0.877, 3.037, 14.37], [3.832, 7.646, 13.816], [8.412, 2.141, 18.33], [5.051, 10.191, 17.442], [5.508, 7.609, 15.208], [2.847, 3.578, 14.846], [3.842, 10.076, 10.876], [4.621, 3.026, 13.829], [9.222, 4.759, 16.419], [2.045, 1.114, 14.976], [1.529, 3.864, 12.546]]}, "structure_after_r2SCAN": {"cell_angstrom": [10.5, 10.5, 29.0], "elements": "Si Si Si O O O O O Si O O O O O O O O O Si O Si O O O Si O O O O O Si O Si O O Si Si O Si Si Si O O O Si O O O Si O O Si O Si Si O O O O O O O O Si O O O Si Si O Si Si Hf O O Hf Hf O Hf O O O O O O Hf O Hf O Hf Hf O O Hf Hf O O O O Hf O O Hf O O O O Hf Hf Hf O Hf O O O O O Hf O O O O O Hf O Hf Hf O Hf O O O Hf O Hf O O O O O Hf O O O O Na Zr Zr O O Na O O O Zr Zr O O O O O Zr Zr O O", "tags": "101000110010010110110100101010110101100011110110011011010001100101011000122122212221121222221212122211121121112211112121112121221111222221211121111111111111111111111", "positions_angstrom": [[5.412, 9.544, 10.714], [5.356, 6.507, 6.04], [5.581, 1.519, 9.319], [4.18, 5.397, 5.879], [1.628, 4.806, 5.808], [1.114, 8.47, 7.974], [4.62, 2.008, 10.532], [5.083, 3.952, 12.167], [8.049, 5.33, 6.252], [6.78, 2.412, 8.705], [10.366, 2.726, 16.078], [6.089, 2.103, 6.188], [2.906, 4.525, 8.103], [0.185, 4.765, 14.608], [0.042, 10.028, 6.175], [8.299, 3.03, 11.511], [7.134, 5.406, 11.398], [6.75, 5.894, 5.447], [3.183, 5.536, 9.359], [6.154, 9.441, 12.139], [1.043, 8.726, 6.382], [5.521, 8.129, 9.933], [2.514, 9.02, 5.823], [9.442, 9.755, 8.508], [0.589, 1.807, 9.677], [4.476, 9.098, 7.726], [2.123, 7.592, 12.531], [7.927, 3.803, 6.76], [1.287, 10.043, 12.843], [8.487, 1.21, 6.957], [8.497, 4.573, 11.098], [2.052, 1.281, 10.116], [0.017, 8.71, 9.132], [9.962, 5.117, 11.755], [3.513, 2.834, 6.166], [0.972, 8.618, 12.106], [9.136, 1.682, 11.939], [0.571, 7.324, 5.722], [4.574, 1.642, 6.539], [4.758, 7.742, 8.56], [3.365, 1.076, 10.997], [9.915, 1.148, 10.597], [6.245, 0.12, 9.81], [3.146, 1.353, 12.6], [0.358, 5.767, 6.16], [0.537, 3.386, 10.003], [0.758, 9.056, 10.511], [5.62, 6.753, 7.623], [9.351, 6.058, 8.686], [1.938, 5.471, 10.405], [8.81, 4.821, 9.541], [4.083, 9.208, 6.145], [4.652, 5.274, 10.04], [0.952, 4.43, 11.194], [9.804, 0.37, 7.379], [9.601, 7.407, 9.519], [4.896, 7.964, 5.421], [0.142, 5.61, 7.781], [4.504, 1.344, 8.144], [8.116, 0.488, 12.331], [4.977, 6.606, 12.321], [0.369, 1.413, 8.084], [4.37, 0.25, 5.722], [5.461, 5.345, 11.479], [9.456, 5.36, 5.425], [4.709, 7.64, 18.798], [3.315, 7.041, 8.726], [2.578, 0.114, 13.641], [6.796, 0.053, 13.22], [8.207, 6.273, 7.572], [3.06, 4.377, 6.48], [7.349, 2.369, 7.169], [6.369, 5.768, 15.864], [10.153, 4.919, 23.353], [6.656, 7.726, 23.408], [8.373, -0.005, 19.081], [1.407, 8.877, 22.977], [10.155, 10.168, 23.354], [8.404, 3.626, 22.982], [8.071, 10.002, 17.174], [1.405, 7.407, 21.587], [1.403, 4.882, 21.395], [3.154, 4.919, 23.348], [3.035, 6.455, 15.055], [8.29, 5.814, 14.858], [3.155, 1.043, 21.878], [2.828, 9.043, 16.344], [8.407, 8.876, 22.982], [6.652, 2.476, 23.409], [6.654, 1.04, 21.884], [1.404, 3.627, 22.976], [8.402, 2.155, 21.595], [0.272, 3.739, 18.844], [3.156, 6.293, 21.878], [8.437, 7.242, 18.869], [4.913, 10.132, 21.396], [0.31, 7.523, 15.309], [3.156, 7.729, 23.404], [4.91, 4.883, 21.397], [4.905, 3.626, 22.979], [1.497, 7.652, 18.482], [3.097, 5.749, 19.798], [1.126, 9.503, 19.266], [8.406, 7.406, 21.592], [9.668, 5.973, 17.518], [7.44, 4.057, 16.797], [8.404, 4.879, 21.398], [1.908, 7.318, 16.47], [6.635, 9.013, 16.31], [3.456, 3.884, 16.614], [4.907, 7.407, 21.59], [10.153, 1.04, 21.881], [7.087, 8.847, 19.347], [2.039, 5.274, 17.237], [9.694, 8.851, 19.141], [6.903, 6.196, 19.757], [8.404, 10.13, 21.399], [6.485, 2.397, 17.908], [6.654, 4.917, 23.356], [1.101, 0.119, 17.621], [5.891, 1.339, 13.507], [7.282, 7.217, 17.104], [1.403, 10.132, 21.394], [0.244, 2.004, 17.967], [10.158, 7.728, 23.405], [5.138, 9.425, 19.296], [4.908, 8.877, 22.979], [1.403, 2.156, 21.587], [1.184, 5.532, 19.101], [4.861, 5.294, 17.227], [6.507, 0.914, 19.516], [9.993, 6.281, 19.876], [6.656, 6.29, 21.882], [4.905, 2.157, 21.589], [10.154, 6.291, 21.88], [6.655, 10.167, 23.357], [3.156, 10.169, 23.347], [5.447, 4.285, 14.865], [3.153, 2.479, 23.402], [7.166, 9.747, 14.53], [5.029, 5.658, 19.213], [3.185, -0.168, 19.12], [10.155, 2.478, 23.406], [10.298, 0.798, 19.714], [5.884, 3.706, 19.088], [8.38, 8.888, 11.226], [9.956, 6.526, 13.936], [3.149, 0.405, 17.03], [4.78, 2.2, 16.752], [3.772, 9.573, 13.793], [8.54, 3.897, 19.554], [10.007, 8.019, 12.527], [10.104, 2.012, 13.157], [2.311, 2.412, 17.464], [0.987, 2.901, 14.286], [3.93, 7.544, 13.746], [8.567, 1.959, 18.163], [5.194, 10.047, 17.304], [5.619, 7.475, 15.083], [2.941, 3.448, 14.756], [3.87, 10.029, 10.821], [4.694, 2.926, 13.729], [9.325, 4.537, 16.298], [2.186, 0.966, 14.95], [1.616, 3.765, 12.458]]}, "run_times": ["melt and quench of 2 cells with the learned potential PET-MAD, 64 runs (165 atoms): 2,110 to 6,546 s each on 4 vCPUs (AMD EPYC, Intel Xeon).", "r²SCAN relaxation, 128 runs (165 atoms): 109 to 1,124 s each on 16 vCPUs (AMD EPYC, Intel Xeon).", "HSE06 single point, 4 runs (165 atoms): 453 to 757 s each on 16 vCPUs (AMD EPYC)."]}